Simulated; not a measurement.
{"formula": "Mg2NbGa4", "space_group": "I4/mmm", "property": "Bader charges", "method": {"name": "r²SCAN, with Bader's analysis of the density", "program": "our DFT code", "known_error": "In our tests on over 100 crystals, our DFT code's and VASP's mean charges of an element differed by 0.01 e in the median, and by about 0.3 e at most, in perchlorates, where our DFT code's match a calculation with all the electrons."}, "notes": ["A Bader charge is not an oxidation state: in a salt it's usually smaller, and in an alloy it also counts how the atoms share the space.", "Our own script averages the atoms' charges, and gives any maximum of the density on a bond between two like atoms of a non-metal or metalloid to those atoms.", "Electrons between the atoms, as in an electride, count as an atom's unless the density has a maximum there."], "values": {"mean_charges_e": {"Mg": 1.54, "Nb": 0.18, "Ga": -0.82}, "mean_basin_volumes_Å3": {"Mg": 6.1, "Nb": 19.8, "Ga": 24.1}}, "structure": {"cell": {"a": 5.734, "c": 7.819}, "sites": [["Mg", "4c", 0, 0.5, 0], ["Nb", "2a", 0, 0, 0], ["Ga", "8f", 0.25, 0.25, 0.25]], "relaxed_in": "r²SCAN", "starting_structure": "a calculated one from the Alexandria database"}, "ground_state": {"method": "r²SCAN", "program": "our DFT code", "energy_above_hull_meV_per_atom": 97, "magnetic_order": "none"}, "run_times": {"this_property": ["Our DFT code, r²SCAN single point with Bader charges (7 atoms, 9×9×9 k-mesh): 19 s on 4 vCPUs (Intel Xeon)."]}}